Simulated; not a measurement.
{"formula": "C11H23FeN2SSi2", "space_group": "P-1", "property": "effective masses", "method": {"name": "r²SCAN+rVV10 without spin–orbit coupling or phonons, as the bare bands' conductivity masses, averaged over each edge's carriers at 300 K", "program": "The DFT code and BoltzTraP2 26.3.1"}, "notes": ["A carrier's mass is the harmonic mean over directions.", "The distance to the next band is the least at one k-point, among the states within 0.1 eV of the edge.", "The moments are held in their order, which a real crystal may have lost at 300 K. Another order, even of nearly the same energy, can halve or double a heavy mass.", "Values are capped at 50 mₑ. A heavier mass is only rough, and the interpolation's noise can make it far too light.", "Coordinates of k are in the reciprocal axes of the conventional cell.", "The remaining notes are on the crystal's structure and ground state.", "Without a U, the gap in r²SCAN+rVV10 of a compound with moments on an open d shell can be several times too narrow.", "r²SCAN+rVV10 can choose the wrong magnetic order, or give one to a crystal that really has none."], "caution": "Some of these results are doubtful; see the notes after them.", "structure": {"cell": {"a": 8.963, "b": 9.086, "c": 11.235, "alpha": 106.25, "beta": 95.13, "gamma": 115.11}, "sites": [["N", "2i", 0.2128, 0.1801, 0.2813], ["N", "2i", 0.2503, 0.3706, 0.0816], ["H", "2i", 0.0469, 0.5095, 0.4171], ["H", "2i", 0.0119, 0.6176, 0.747], ["H", "2i", 0.0803, 0.0012, 0.5818], ["H", "2i", 0.0638, 0.2998, 0.9247], ["H", "2i", 0.1122, 0.8155, 0.3083], ["H", "2i", 0.1538, 0.845, 0.5453], ["H", "2i", 0.1776, 0.9645, 0.7068], ["H", "2i", 0.2022, 0.5343, 0.3288], ["H", "2i", 0.1834, 0.4472, 0.6119], ["H", "2i", 0.1835, 0.7874, 0.1651], ["H", "2i", 0.2078, 0.5802, 0.8882], ["H", "2i", 0.2516, 0.2892, 0.6015], ["H", "2i", 0.3037, 0.804, 0.3054], ["H", "2i", 0.3752, 0.4772, 0.5674], ["H", "2i", 0.3837, 0.1303, 0.5448], ["H", "2i", 0.3948, 0.8997, 0.7504], ["H", "2i", 0.3878, 0.2538, 0.7893], ["H", "2i", 0.4473, 0.4609, 0.2365], ["H", "2i", 0.4129, 0.7187, 0.762], ["H", "2i", 0.4373, 0.8578, 0.514], ["H", "2i", 0.4619, 0.0747, 0.1176], ["H", "2i", 0.4905, 0.8085, 0.034], ["H", "2i", 0.4732, 0.6759, 0.474], ["Fe", "2i", 0.1188, 0.1307, 0.1061], ["Si", "2i", 0.1178, 0.2688, 0.3871], ["Si", "2i", 0.346, 0.0943, 0.3121], ["C", "2i", 0.0857, 0.4387, 0.3413], ["C", "2i", 0.0936, 0.9016, 0.6113], ["C", "2i", 0.1849, 0.4031, 0.9858], ["C", "2i", 0.2242, 0.8528, 0.2686], ["C", "2i", 0.2456, 0.38, 0.5575], ["C", "2i", 0.2663, 0.5588, 0.9658], ["C", "2i", 0.4006, 0.4931, 0.1602], ["C", "2i", 0.4225, 0.6854, 0.047], ["C", "2i", 0.464, 0.1828, 0.4839], ["C", "2i", 0.4906, 0.6514, 0.1455], ["C", "2i", 0.4851, 0.8576, 0.7799], ["S", "2i", 0.152, 0.9419, 0.9539]], "relaxed_in": "r²SCAN+rVV10", "starting_structure": "a measured one from the Crystallography Open Database"}, "values": {"electron_mass_mₑ": "over 50", "electron_masses_by_direction_mₑ": {"at 4° from [110]": 37, "at 5° from [1−10]": "over 50", "normal to the ab plane": "over 50"}, "electron_density_of_states_mass_mₑ": 16, "effective_density_of_conduction_states_at_300_K_per_cm3": 1.6e+21, "conduction_bottom_at": "near k = (0.29, 0.33, −0.42)", "distance_to_the_next_conduction_band_of_its_spin_eV": 0.21, "hole_mass_mₑ": 36, "hole_masses_by_direction_mₑ": {"along a": 14, "at 20° from the normal to the ac plane": "over 50", "normal to the ab plane": "over 50"}, "hole_density_of_states_mass_mₑ": 11, "effective_density_of_valence_states_at_300_K_per_cm3": 9.6e+20, "valence_top_at": "Γ", "distance_to_the_next_valence_band_of_its_spin_eV": 0.03}, "ground_state": {"method": "r²SCAN+rVV10", "program": "dft", "energy_above_hull_meV_per_atom": 138, "magnetic_order": "antiferromagnetic"}, "notes_on_the_results": {"notes": ["Electrons, whose edge lies at a point near k = (0.29, 0.33, −0.42): 37.1 mₑ at 4° from [110], 76 at 5° from [1−10] and 4800 normal to the ab plane, with a harmonic mean of 75. Their density-of-states mass, with all bands and valleys, is 16.1 mₑ. At the edge's own wavevector, the next band of its spin lies 0.26 eV higher. Among the states within 0.1 eV of the edge, that vertical distance falls to about 0.21 eV.", "Holes, whose edge lies at Γ: 14.1 mₑ along a, 110 at 20° from the normal to the ac plane and 370 normal to the ab plane, with a harmonic mean of 36.4. Their density-of-states mass, with all bands and valleys, is 11.4 mₑ. At the edge's own wavevector, the next band of its spin lies 0.07 eV lower. Among the states within 0.1 eV of the edge, that vertical distance falls to about 0.03 eV.", "HSE06 puts the conduction bottom at zone-boundary point k = (0.5, 0, −0.5), so the electrons' masses may differ from these.", "The remaining notes are on the crystal's structure and ground state.", "Its volume ends 6% smaller than in the measured structure from which it began. The calculation leaves out thermal and zero-point expansion."], "on_the_method": {"known_error": "We have no test on magnets or on crystals of molecules or on bands as narrow as its electrons' and holes', whose masses depend strongly on the functional, and whose real carriers often hop as small polarons."}}, "run_times": {"this_property": ["r²SCAN+rVV10 single point with band energies, 5 runs (80 atoms, 60 k-points, spin-polarised): from 2.6 min (bands at 1 k-point) to 14 min (bands at 320 k-points) on 16 vCPUs (Intel Xeon), summing to 33 min.", "BoltzTraP2, band interpolation and Boltzmann transport (80 atoms, 12 bands, 69 irreducible k-points): 3 s on 4 vCPUs (Intel Xeon).", "Together these used 8.9 vCPU-hours."]}}